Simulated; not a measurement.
{"formula": "PuSb", "space_group": "P4/mmm", "property": "relaxed structure and formation energy", "method": {"name": "r²SCAN+rVV10", "program": "dft", "known_error": "On compounds of Pa to Cm in our tests, with or without rVV10, it missed over 50 measured formation enthalpies by 0.07 to 0.08 eV per atom and 147 volumes by 2.2% on average."}, "notes": ["A learned potential took the relaxation's first steps, and DFT finished it. No distortion of lower symmetry was looked for, except any that an order of spins or orbitals brings, so the crystal may be unstable against one.", "The values with spin–orbit coupling rest on a further run, with no atom moved and the spins started along c. All the others leave it out. With Pa to Cm we haven't tested the coupling's effect on the formation energy against measurement, and it can differ much between functionals and between programs.", "The hull is built from a list of measured and predicted phases of these elements, in the same method. Most of those were relaxed by a learned potential and then loosely by DFT, which in a few left the potential's cell as it was.", "In our tests the cohesive energies of Th to Cm missed by up to 1 eV per atom.", "The density takes Pu's mass number as 244.", "The states at the Fermi level are averaged over about 0.1 eV.", "The relaxed crystal is itself among the listed phases, one from the Materials Project.", "A partly filled 5f shell has several states in r²SCAN, and a calculation can end in one that is up to 0.1 eV per atom above the lowest, with another gap and another ranking of the magnetic orders. In our tests, r²SCAN's volumes for metals with moments on plutonium ran from 6% too small to 10% too large. An order of the 5f electrons can distort a crystal far more here than it really does: in our tests it strained a cubic one by 3.5%.", "The moments on plutonium are the spins alone, without the orbital moment, which opposes the spin and is usually as large or larger. The real moments on plutonium, and their order, may be quite different, and in many such metals they vanish. With five 5f electrons plutonium's real moment is about 1 μB at most, and with six it is zero, so a larger spin here doesn't mean a larger real moment.", "Plutonium has no stable isotope, so this crystal is radioactive.", "DFT can miss strong correlation in the 5f bands of plutonium, so the real states at the Fermi level may be quite different.", "r²SCAN+rVV10 can give a metal moments that are too large, or that the real one lacks, and can choose the wrong order."], "caution": "Some of these results are doubtful; see the notes after them.", "structure": {"cell": {"a": 3.708, "c": 3.941}, "sites": [["Pu", "1a", 0, 0, 0], ["Sb", "1d", 0.5, 0.5, 0.5]], "relaxed_in": "r²SCAN+rVV10", "before_relaxation": {"source": "a calculated one from the Materials Project", "space_group": "Pm-3m", "cell": {"a": 3.791}, "sites": [["Pu", "1a", 0, 0, 0], ["Sb", "1b", 0.5, 0.5, 0.5]]}}, "values": {"formation_energy_eV_per_atom": -0.866, "energy_above_hull_meV_per_atom": 95, "cohesive_energy_eV_per_atom": 4.12, "band_gap_eV": 0.0, "states_at_fermi_level_per_eV_per_atom": 0.78, "unenhanced_sommerfeld_coefficient_mJ_per_K2_per_mol_of_atoms": 1.85, "density_g_per_cm3": 11.21, "volume_Å3_per_atom": 27.09, "magnetic_order": "antiferromagnetic", "kind_of_order_is_decided_in_this_method": true, "net_moment_μB_per_formula_unit": 0.0, "formation_energy_with_spin_orbit_eV_per_atom": -0.81, "band_gap_with_spin_orbit_eV": 0.0, "states_at_fermi_level_with_spin_orbit_per_eV_per_atom": 1.49, "dimensions_of_bonding": 3, "is_polar": false, "nearest_neighbours_Å": {"Pu–Sb": 3.28}, "neighbours": {"Pu": "8 Sb at 3.28 Å and 4 Pu at 3.71 Å", "Sb": "8 Pu at 3.28 Å"}, "shortest_distances_of_other_pairs_Å": {"Sb–Sb": 3.71}, "lowest_mixture_of_other_formulas": [{"formula": "Pu4Sb3", "space_group": "I-43d", "share_of_atoms": 0.7, "formation_energy_eV_per_atom": -0.98, "structure_is_from": "the Materials Project"}, {"formula": "PuSb2", "space_group": "Cmce", "share_of_atoms": 0.3, "formation_energy_eV_per_atom": -0.715, "structure_is_from": "the Materials Project"}], "energy_above_that_mixture_meV_per_atom": 35}, "measured": ["Measured on PuSb (fcc, Fm-3m): density 9.86 g/cm³.", "Measured on PuSb (Fm-3m): formation enthalpy -150 kJ/mol (298 K).", "Measured on PuSb (Fm-3m): formation enthalpy -150 kJ/mol, or -0.77732 eV/atom (298 K).", "Measured on PuSb (Fm-3m): saturation moment per atom 0.335 μB (magnetization along the easy [100] axis).", "Measured on PuSb (Fm-3m): saturation moment per atom 0.34 μB (single crystal, 5 K, SQUID magnetization).", "Measured on PuSb (Fm-3m): volume 30.15 Å³/atom (diffraction).", "Measured on PuSb (Fm-3m): volume 30.39 Å³/atom (diffraction)."], "notes_on_the_results": {"notes": ["In a separate calculation of its elastic constants at 0 K, a strain lowered the structure's energy, so it came out mechanically unstable. These values are for it undistorted.", "The crystal's relaxation began in space group Pm-3m with 2 atoms in the primitive cell, and didn't keep that symmetry.", "The formation energy is relative to distorted δ-Pu (not its usual form, antiferromagnetic in r²SCAN+rVV10, unlike the real metal) and rhombohedral Sb.", "The crystal lies 95 meV per atom above another structure of this formula, a measured one (COD 1537951) in space group Fm-3m. That structure has a formation energy of −0.962 eV per atom and 31.6 Å³ per atom, and is listed with 2 atoms in its primitive cell. On its own mesh of k-points, that structure's gap is zero in r²SCAN+rVV10 (a full calculation may find another magnetic order, and a gap that differs by about 1 eV).", "Spin–orbit coupling's change in the states at the Fermi level is so large that it may come from a sharp peak in the density of states, and is then unreliable."]}, "run_times": {"relaxation_and_ground_state": ["The learned potential PET-OMat, first guess at the structure, which DFT may not use (2 atoms): 9 s on 4 vCPUs (Intel Xeon).", "r²SCAN+rVV10 single point, 7 runs (spin-polarised): from 8 s (2 atoms, 256 k-points) to 33 s (4 atoms, 512 k-points, light settings) on 4 vCPUs (AMD EPYC), summing to 2.0 min.", "r²SCAN+rVV10 relaxation (2 atoms, 13×13×13 k-mesh, spin-polarised, 5 steps): 46 s on 4 vCPUs (AMD EPYC).", "r²SCAN+rVV10 relaxation, 5 runs (spin-polarised): from 21 s (2 atoms, 4,000 k-points, 4 steps) to 66 s (4 atoms, 1,960 k-points, 4 steps) on 16 vCPUs (AMD EPYC), summing to 3.8 min.", "r²SCAN+rVV10 single point with band energies (4 atoms, 1,960 k-points, bands at 205 k-points, spin-polarised): 26 s on 16 vCPUs (AMD EPYC).", "r²SCAN+rVV10 single point with density of states (4 atoms, 1,600 k-points, spin-polarised): 34 s on 16 vCPUs (AMD EPYC).", "r²SCAN+rVV10+SOC single point with density of states (4 atoms, 1,600 k-points): 2.2 min on 16 vCPUs (AMD EPYC).", "Together these used 2.1 vCPU-hours."]}}